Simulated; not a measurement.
{"formula": "EuMoON2", "space_group": "P1", "property": "orbital make-up of the electronic states", "method": {"name": "r²SCAN, with Löwdin's projections of the states", "program": "our DFT code", "known_error": "In our tests on 61 crystals, our DFT code and VASP agreed within 0.05 eV on a centre and 1 point on a share nine times in ten, but another choice of orbitals often changes a share by 10 to 60% of itself, and typically moves a centre by 0.1 eV, or by 0.3 for an early metal's d and 0.7 for a metal's p."}, "notes": ["Our DFT code projects the states on free atoms' orbitals, made orthogonal by Löwdin's method, and our own script averages over energy, so counts and shares are approximate.", "A shell's centre is the mean energy of the middle 80% of its filled states, over all its element's atoms, and its marks are the means around their 10% and 90% points. Its count includes its share of the bonds, so a formally empty shell has one too.", "What a shell has below the lowest energy that is counted, as in the 2s bands of N, O and F, is left out, so its count can be short.", "Energies are from the Fermi level, and states are counted down to −12 eV. A shell may have gaps between its marks, so its centre is a mean and needn't be a level. Weight in a distant band can pull a mark far out, and the centre too.", "Densities of states are of both spins, and are converged to about 5%, except beside narrow peaks and in dips. Those at the Fermi level are averaged over about 0.1 eV, so beside a steep edge they take in its tail.", "The rest of the states lies in shells that aren't named, such as most elements' outer s, or in no orbital, as between the atoms. Most metals' empty p shells aren't projected on, so their neighbours' counts and shares take in part of that weight.", "The d shell of Eu is wide enough to take in part of the neighbours' states, so its weight in the filled states and at the Fermi level can be too high.", "These states are calculated without spin–orbit coupling, which would split Eu 4f.", "The remaining notes are on the crystal's structure and ground state.", "r²SCAN puts Eu's filled 4f levels too high, which narrows the gap of a compound of divalent Eu or closes it, and its volume can be 5% too small.", "r²SCAN can choose the wrong magnetic order in a metal."], "caution": "The crystal's structure or ground state is in some doubt; see the notes after the results.", "structure": {"cell": {"a": 5.584, "b": 5.607, "c": 9.704, "alpha": 73.79, "beta": 73.92, "gamma": 60.57}, "sites": [["Eu", "1a", 0, 0, 0], ["Eu", "1a", 0.2624, 0.2259, 0.257], ["Eu", "1a", 0.4945, 0.5103, 0.5065], ["Eu", "1a", 0.7488, 0.7642, 0.735], ["Mo", "1a", 0.1054, 0.1531, 0.6325], ["Mo", "1a", 0.3638, 0.3853, 0.8728], ["Mo", "1a", 0.6483, 0.6189, 0.1145], ["Mo", "1a", 0.9011, 0.8449, 0.3612], ["O", "1a", 0.0356, 0.9098, 0.5312], ["O", "1a", 0.513, -0.0675, 0.5248], ["O", "1a", 0.5398, 0.3785, 0.0432], ["O", "1a", 0.7364, 0.2491, 0.308], ["N", "1a", 0.0314, 0.4171, 0.0296], ["N", "1a", 0.2382, 0.2817, 0.7411], ["N", "1a", 0.2419, 0.7563, 0.2473], ["N", "1a", 0.26, 0.7397, 0.7915], ["N", "1a", 0.5323, 0.9161, 0.9804], ["N", "1a", 0.7393, 0.7817, 0.2405], ["N", "1a", 0.7555, 0.2419, 0.7533], ["N", "1a", 1.0132, 0.4573, 0.484]], "relaxed_in": "r²SCAN", "starting_structure": "a calculated one from the Open Quantum Materials Database"}, "values": {"filled_shells": {"Eu 5d": {"electrons_per_atom": 1.0, "centre_eV": -4.46, "lower_mark_eV": -6.5, "upper_mark_eV": -2.1}, "Eu 4f": {"electrons_per_atom": 6.6, "centre_eV": -0.42, "lower_mark_eV": -0.8, "upper_mark_eV": -0.1}, "Mo 4d": {"electrons_per_atom": 3.8, "centre_eV": -5.28, "lower_mark_eV": -6.9, "upper_mark_eV": -2.0}, "O 2p": {"electrons_per_atom": 4.9, "centre_eV": -4.43, "lower_mark_eV": -6.7, "upper_mark_eV": -2.6}, "N 2p": {"electrons_per_atom": 3.9, "centre_eV": -4.11, "lower_mark_eV": -6.5, "upper_mark_eV": -2.0}}, "states_at_the_fermi_level_per_eV_per_atom": 0.68, "mean_states_per_eV_per_atom_in_ranges_from_the_fermi_level": {"−1.5 to 0 eV": 0.93, "−0.3 to 0 eV": 1.42, "0 to 0.3 eV": 0.35, "0 to 1.5 eV": 0.35}, "shares_at_the_fermi_level_percent": {"Eu 4f": 84, "Mo 4d": 7, "N 2p": 4, "O 2p": 2, "Eu 5d": 1, "the rest": 1}, "states_at_the_fermi_level_per_eV_per_atom_of_its_element": {"Eu 5d": 0.047, "Eu 4f": 2.85, "Mo 4d": 0.23, "O 2p": 0.067, "N 2p": 0.076}}, "ground_state": {"method": "r²SCAN", "program": "our DFT code", "energy_above_hull_meV_per_atom": 0, "magnetic_order": "ferromagnetic", "kind_of_order_is_decided_in_this_method": false}, "notes_on_the_results": {"notes": ["Within 1.5 eV of the Fermi level the density of states, per eV and atom and averaged over about 0.1 eV, is highest (2.70) at −0.35 eV. It stays above half of that from −0.68 to −0.18 eV. Within 1.5 eV of the Fermi level it is lowest (0.005) at −1.30 eV.", "The remaining notes are on the crystal's structure and ground state.", "The crystal's relaxation moved far from the starting structure.", "The magnetic order is undecided, since the lowest states are too close to rank with confidence."]}, "run_times": {"this_property": ["Our DFT code, r²SCAN single point with density of states (20 atoms, 256 k-points, 1,372-point k-mesh for the density of states, spin-polarised): 25 min on 16 vCPUs (Intel Xeon)."]}}